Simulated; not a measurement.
{"formula": "Hf4Se", "space_group": "I-42d", "property": "orbital make-up of the electronic states", "method": {"name": "r²SCAN, with Löwdin's projections of the states", "program": "our DFT code", "known_error": "In our tests on 61 crystals, our DFT code and VASP agreed within 0.05 eV on a centre and 1 point on a share nine times in ten, but another choice of orbitals often changes a share by 10 to 60% of itself, and typically moves a centre by 0.1 eV, or by 0.3 for an early metal's d and 0.7 for a metal's p."}, "notes": ["Our DFT code projects the states on free atoms' orbitals, made orthogonal by Löwdin's method, and our own script averages over energy, so counts and shares are approximate.", "A shell's centre is the mean energy of the middle 80% of its filled states, over all its element's atoms, and its marks are the means around their 10% and 90% points. Its count includes its share of the bonds, so a formally empty shell has one too.", "Energies are from the Fermi level, and states are counted down to −17 eV. A shell may have gaps between its marks, so its centre is a mean and needn't be a level. Weight in a distant band can pull a mark far out, and the centre too.", "Densities of states are of both spins, and are converged to about 5%, except beside narrow peaks and in dips. Those at the Fermi level are averaged over about 0.1 eV, so beside a steep edge they take in its tail.", "The rest of the states lies in shells that aren't named, such as most elements' outer s, or in no orbital, as between the atoms. Most metals' empty p shells aren't projected on, so their neighbours' counts and shares take in part of that weight.", "These states are calculated without spin–orbit coupling, which would split Hf 5d and Se 4p."], "structure": {"cell": {"a": 8.311, "c": 6.129}, "sites": [["Hf", "16e", 0.0661, 0.1952, 0.3703], ["Se", "4a", 0, 0, 0]], "relaxed_in": "r²SCAN", "starting_structure": "a calculated one from the Alexandria database"}, "values": {"filled_shells": {"Hf 5d": {"electrons_per_atom": 3.1, "centre_eV": -1.71, "lower_mark_eV": -5.2, "upper_mark_eV": -0.5}, "Se 4p": {"electrons_per_atom": 4.3, "centre_eV": -5.81, "lower_mark_eV": -6.8, "upper_mark_eV": -2.8}}, "states_at_the_fermi_level_per_eV_per_atom": 0.28, "mean_states_per_eV_per_atom_in_ranges_from_the_fermi_level": {"−1.5 to 0 eV": 0.98, "−0.3 to 0 eV": 0.31, "0 to 0.3 eV": 0.28, "0 to 1.5 eV": 0.68}, "shares_at_the_fermi_level_percent": {"Hf 5d": 79, "Se 4p": 2, "the rest": 19}, "states_at_the_fermi_level_per_eV_per_atom_of_its_element": {"Hf 5d": 0.27, "Se 4p": 0.032}}, "ground_state": {"method": "r²SCAN", "program": "our DFT code", "energy_above_hull_meV_per_atom": 87, "magnetic_order": "none"}, "notes_on_the_results": {"notes": ["Within 1.5 eV of the Fermi level the density of states, per eV and atom and averaged over about 0.1 eV, is highest (1.49) at −1.25 eV. It stays above half of that from −2.23 to −0.38 eV, which reaches beyond those 1.5 eV. Within 1.5 eV of the Fermi level it is lowest (0.25) at −0.05 eV."]}, "run_times": {"this_property": ["Our DFT code, r²SCAN single point with density of states (10 atoms, 7×7×7 k-mesh, 13×13×13 k-mesh for the density of states): 67 s on 16 vCPUs (AMD EPYC)."]}}